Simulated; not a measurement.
{"material": "amorphous Ti₁₃Te₈₇ oxide", "nominal_atomic_percent": {"O": 66.67, "Te": 29.0, "Ti": 4.33}, "how_its_cells_were_made": "The learned potential PET-MAD-S 1.6 cooled 6 melts of about 100 atoms (starting temperature 2700 to 3300 K) at 59 to 72 K/ps, with its pressure corrected to DFT's, to 45% of their starting temperature, and then to 300 K in a few ps. VASP, in r²SCAN+rVV10 without spin, then relaxed each glass's atoms and volume at 0 K. Springs kept the hot anions from pairing. So fast a quench leaves more disorder than a real glass has, and the composition may really crystallise or unmix.", "cell": "Number 5 of 6. One cell's values scatter about the glass's.", "atoms_in_the_cell": {"O": 68, "Te": 29, "Ti": 5}, "structure": {"method": "A learned potential's quench, last relaxed in r²SCAN+rVV10 by our DFT code.", "cubic_cell_side_angstrom": 11.485, "positions_angstrom": {"O": [[2.63, 7.21, 8.03], [9.63, 8.93, 6.93], [10.4, 10.32, 0.67], [3.62, 9.78, 7.92], [9.87, 1.48, 4.38], [5.82, 0.04, 0.41], [7.17, 9.41, 5.62], [2.24, 3.46, 4.41], [2.84, 2.54, 10.09], [5.74, 8.01, 8.54], [3.62, 8.77, 10.46], [4.68, 4.33, 6.23], [8.41, 0.98, 11.48], [4.25, 2.04, 0.97], [9.47, 5.08, 0.89], [9.71, 4.01, 5.51], [10.53, 1.93, 7.13], [3.38, 5.13, 1.48], [4.84, 7.37, 2.45], [7.54, 2.11, 5.45], [3.12, 1.05, 3.53], [0.53, 1.11, 2.84], [10.9, 4.57, 8.22], [8.3, 3.76, 3.18], [4.26, 1.63, 6.4], [6.09, 8.87, 11.24], [1.3, 10.61, 1.55], [10.12, 2.03, 1.57], [4.54, 6.54, 11.09], [6.16, 11.23, 7.35], [5.01, 7.76, 5.3], [11.48, 7.24, 7.99], [2.6, 7.89, 1.07], [0.67, 1.21, 11.35], [7.31, 10.94, 9.84], [1.03, 5.97, 2.23], [1.33, 5.53, 6.28], [8.44, 7.09, 8.44], [6.03, 0.3, 4.56], [9.15, 8.51, 2.96], [3.05, 11.39, 10.96], [3.49, 5.9, 4.29], [11.03, 10.28, 3.91], [11.47, 7.43, 0.32], [0.79, 0.74, 5.49], [6.31, 5.81, 3.89], [6.87, 5.72, 10.18], [9.39, 2.99, 10.1], [8.83, 11.38, 6.82], [0.98, 9.53, 10.46], [11.0, 7.7, 5.12], [7.69, 1.08, 2.62], [2.38, 8.72, 5.65], [4.34, 9.81, 3.91], [10.02, 0.29, 9.35], [8.91, 7.86, 0.28], [8.05, 4.48, 8.15], [4.0, 9.8, 1.36], [4.73, 4.92, 8.89], [10.13, 6.27, 2.9], [2.55, 3.68, 7.44], [6.53, 2.49, 10.35], [6.59, 9.91, 2.27], [4.64, 3.49, 3.19], [7.88, 6.83, 5.71], [0.53, 4.36, 0.35], [6.15, 5.1, 1.26], [1.12, 0.83, 8.59]], "Te": [[10.89, 0.11, 7.73], [3.53, 7.96, 4.03], [6.77, 7.72, 4.46], [9.44, 4.76, 9.46], [9.84, 7.09, 6.65], [7.97, 1.45, 9.62], [1.35, 11.27, 3.92], [1.2, 5.71, 8.15], [4.82, 11.4, 6.02], [1.0, 2.28, 9.82], [11.1, 2.49, 5.37], [7.89, 3.96, 4.99], [5.04, 10.97, 2.52], [8.11, 0.53, 4.49], [4.37, 3.28, 7.79], [5.3, 4.82, 10.94], [1.95, 6.1, 0.54], [6.77, 6.16, 8.26], [10.99, 8.41, 3.36], [4.44, 1.22, 10.81], [7.82, 9.85, 7.35], [2.97, 2.74, 2.68], [8.62, 6.73, 1.75], [7.34, 10.33, 0.26], [2.0, 8.88, 7.48], [10.68, 8.83, 10.89], [8.31, 2.44, 1.4], [4.98, 9.5, 9.38], [11.06, 4.64, 1.99]], "Ti": [[5.01, 5.28, 2.69], [2.9, 4.67, 5.54], [4.55, 8.04, 0.7], [2.32, 9.89, 0.22], [11.29, 0.4, 1.21]]}}, "density": {"method": "The volume that VASP's r²SCAN+rVV10 gave after the learned potential's quench.", "known_error": "It was 4% from the measured density (root mean square) in 45 oxide glasses and dense films.", "g_per_cm3": 5.51}, "thermal_conductivity": {"method": "Calculated by the harmonic theory of Allen and Feldman, in r²SCAN+rVV10 without spin, by our plane-wave PAW DFT code. That relaxed the cell's atoms again at its volume, to 0.003 eV/Å, and found its force constants by perturbation theory, at 500 eV and Γ. They were interpolated to 4×4×4 wavevectors, with the long-ranged forces of the Born charges. A mode's diffusivity sums its couplings to the others by the heat flux, and we gave that sum's delta function a Gaussian's standard deviation of 0.94 meV, which is four spacings of the lower half of the modes. The modes have Bose–Einstein statistics, and the structure is frozen at every temperature. Anharmonicity, the long free paths of sound waves, any electrons' heat and a film's interfaces are left out.", "known_error": "It usually reads low, and it failed its check on films. For about 55 bulk oxide glasses at room temperature, it gave a median 0.8 of the measured value, and 0.65 to 1.1 for eight in ten. About a quarter of those were measured as diffusivities, which we multiplied by our own heat capacities. For 19 oxide and nitride films the median was 0.8 too, but that range was 0.5 to 1.6, and it predicted the changes between one laboratory's films no better than assuming none. In–Zn and In–Ga–Zn oxides read 0.45 to 0.75, and no oxide of Hf or Zr could be checked. Other temperatures are nearly unchecked, and the cold values can be much lower still, as Si₃N₄'s was at 100 K.", "at_300_k_w_per_m_k": 0.573, "along_x_y_and_z_at_300_k_w_per_m_k": [0.58, 0.572, 0.568], "by_temperature_w_per_m_k": {"100 K": 0.308, "150 K": 0.41, "200 K": 0.483, "250 K": 0.535, "300 K": 0.573, "400 K": 0.621, "500 K": 0.649, "600 K": 0.666}}, "dielectric_response": {"method": "Perturbation theory in r²SCAN+rVV10 by our DFT code, on a shifted 2×2×2 mesh, with the ions' part from the harmonic modes at Γ. One soft mode can dominate that part in a cell.", "known_error": "These weren't themselves checked against measurements. In 356 oxide cells both constants were a median 2% above those of a method in VASP, whose static constant erred by about 25% against measured oxides. That one was 1.6 to 1.8 times too high for five of nine films with much La or Zr, and only 0.4 to 0.6 of the four highest measured constants, those of Nb₂O₅, SrTa₂O₆, LaLuO₃ and a bismuth borate.", "electronic_dielectric_constant": 4.94, "static_dielectric_constant": 26.8, "mean_born_charges_e": {"O": -2.34, "Te": 4.6, "Ti": 5.11}}, "run_times": ["r²SCAN+rVV10 relaxation, perturbation theory with a field and Allen–Feldman sums in our DFT code (102 atoms): 585 s on 16 vCPUs (AMD EPYC)."]}